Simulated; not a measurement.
{"formula": "BaO", "space_group": "P6_3/mmc", "property": "point defect", "of": {"defect": "interstitial Li"}, "method": {"name": "r²SCAN supercell at one k-point, searched from several starting structures in PBEsol, relaxed in VASP, given its energies by single points in our DFT code, corrected for its size, and set against HSE06's band edges", "program": "VASP 6.6.1 for the supercells' structures, with our DFT code for their energies, our DFT code for the band edges and the permittivity, and pydefect 0.10.1 for the correction", "known_error": "This sort of defect wasn't checked systematically, but donors' levels deeper than 0.1 eV were 0.4 eV from measured ones on average, and anion vacancies' 0.6 eV; formation energies were 0.5 eV off for Schottky and Frenkel pairs, nearly all in halides, and a like calculation of neutral oxygen vacancies was 0.8 eV off. All those tests but the oxygen vacancies' had VASP's energies for the supercells, and not our DFT code's. The cells weren't relaxed again in our DFT code, which would usually change the energies only slightly."}, "notes": ["Charges from +1 to −1 were calculated, in a supercell of 48 atoms whose images lie 10.1 Å apart. There, at one mean-value k-point, away from Γ, VASP relaxed six defect structures with PBEsol, and then, with r²SCAN, the best at each charge that the defect held. A relaxation stops, often at its first step in the second functional, once it is predicted to gain under 4 meV more in the first or 8 meV in the second, and that gain is counted. One that runs out of steps may have up to 50 meV left. The size correction (after Kumagai and Oba) uses a static permittivity of 16 to 38 by axis.", "The remaining notes are on the crystal's structure and ground state.", "A real form can lie above another if it is made at high pressure or temperature. DFT can also misrank two forms, as r²SCAN puts rutile above anatase, and hcp Co above bcc.", "The gap in r²SCAN is typically 20 to 30% too narrow, by our tests."], "caution": "Some of these results are doubtful; see the notes after them.", "values": {"host_band_gap_eV": 3.81, "stable_charges": [1, 0], "transition_levels": [{"charges": "+1/0", "above_valence_band_eV": 3.79, "below_conduction_band_eV": 0.02, "kind": "shallow donor"}], "formation_energy_with_fermi_level_at_valence_band_top_eV": {"+1": -1.61, "0": 2.18}, "formation_energy_with_fermi_level_in_mid_gap_eV": 0.3, "growth_for_these_energies": {"favours_the_defect": "most", "chemical_potentials_from_elements_at_0_K_eV": {"Li": -0.27}, "in_equilibrium_with": ["solid Ba₂O from our own calculations", "solid Li₂O from the Materials Project"]}}, "structure": {"cell": {"a": 3.787, "c": 6.616}, "sites": [["Ba", "2c", "1/3", "2/3", 0.25], ["O", "2a", 0, 0, 0]], "relaxed_in": "r²SCAN", "starting_structure": "a calculated one from the Materials Project"}, "ground_state": {"method": "r²SCAN", "program": "our DFT code", "energy_above_hull_meV_per_atom": 15, "magnetic_order": "none"}, "notes_on_the_results": {"notes": ["Aligned by the mean electrostatic potential, HSE06's valence-band top lies 0.70 eV below r²SCAN's, and its conduction-band bottom 0.34 eV above r²SCAN's, whose gap is 2.77 eV with the supercell's settings. Unless it is said below, a deep level stays put while those edges move, so its depth changes by that edge's shift.", "The formation energies and levels are from single points in our DFT code with r²SCAN, at the same k-point, on the structures that VASP relaxed: the perfect cell's and the defect's at charges of +1, 0 and −1. The elements' energies are our DFT code's too, as the chemical potentials are. The structures, the spins, the orbitals that decide which states count and the band masses are VASP's. So are r²SCAN's own gap and band edges above.", "The level (+1/0) is shallow: no deeper state of its electron was found by a search that began in PBEsol, and a hydrogen-like model with a calculated band mass of 0.53 free-electron masses binds it by roughly 0.016 eV. No negative state was found to be stable in the gap (though the crossing (+1/−1) lies only 0.22 eV inside the conduction band).", "At a charge of +1, it has 3 O at 1.92 Å.", "At a charge of −1 it or the atoms near it can rearrange, but the best such structure that was found misses being stable by 0.46 eV where it comes nearest: it has 2 O at 1.74 Å.", "From its element at 0 K, whatever else that would form, it costs 0.27 eV less.", "These numbers aren't settled, and are only for information. With the Fermi level at the valence-band top, the formation energy came out at 6.45 eV at a charge of −1.", "O₂ is taken as no richer than at 1000 K and 1 bar, and all else is at 0 K. With the Fermi level less than 1.61 eV above the valence-band top its energy is below zero, so it would form until it had pushed the Fermi level back.", "Only the nearest neighbours are listed, so longer bonds may be left out. HSE06 often makes so wide a gap too narrow, by a few tenths of an eV or, in the widest, by over 2 eV, so levels may lie further from one edge or both than is given, and one just inside the true gap may be missed. The edges' error also passes into the formation energies of charged states, and of those with a shallow or localised carrier.", "The remaining notes are on the crystal's structure and ground state.", "The crystal lies 15 meV per atom above another structure of this formula, a measured one (COD 9008599) in space group Fm-3m."]}, "run_times": {"this_property": ["Our DFT code, r²SCAN single point, 5 runs: from 4 s (4 atoms, 144 k-points) to 28 s (49 atoms, 1 k-point, spin-polarised) on 4 vCPUs (Intel Xeon), summing to 72 s.", "Our DFT code, HSE06 single point with band energies (4 atoms, 144 k-points, bands at 1 k-point): 7 s on 16 vCPUs (AMD EPYC).", "Our DFT code, r²SCAN single point with band energies (4 atoms, 320 k-points, bands at 4 k-points): 7 s on 4 vCPUs (Intel Xeon Platinum 8259CL).", "Our DFT code, r²SCAN DFPT Γ-point phonons, permittivity and Born charges with their ground state (4 atoms, 196 k-points, 196-point k-mesh for the density and further k-points of its own for the field's response): 15 s on 4 vCPUs (Intel Xeon 6975P-C).", "pydefect, finite-size charge corrections, 7 runs: 2 s each on 4 vCPUs (AMD EPYC), summing to 14 s.", "Its runs, timed or not, include those on the perfect crystal, and any on an element, but not those behind its hull of competing phases."]}}